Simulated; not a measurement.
{"formula": "KGdSe4", "space_group": "P4/nbm", "property": "refractive index and optical absorption", "method": {"name": "r²SCAN+rVV10 by independent particles, moved to HSE06's gap, without excitons, local fields, phonons or spin–orbit coupling", "program": "dft", "known_error": "We have no test on magnets, and in our tests on 54 other crystals with direct gaps over 1.2 eV, it missed the refractive index measured below the gap by 3% on average."}, "notes": ["The onsets share the error of HSE06's gap. In our tests on 150 semiconductors to which it gave 1 to 4 eV, HSE06 missed the measured gap by 0.3 eV on average, and was up to about 1 eV too narrow in ionic ones.", "The remaining notes are on the crystal's structure and ground state.", "r²SCAN+rVV10 can choose the wrong magnetic order, or give one to a crystal that really has none."], "caution": "The crystal's structure or ground state is in some doubt; see the notes after the results.", "values": {"refractive_index_at_long_wavelengths": 2.61, "electronic_permittivity": 6.83, "refractive_index_at_589_nm": 2.92, "refractive_index_at_589_nm_by_polarisation": {"across c": 3.16, "along c": 2.36}, "birefringence_at_long_wavelengths": 0.567, "birefringence_at_589_nm": 0.801, "abbe_number": null, "onset_of_direct_absorption_at_1_per_μm_eV": 2.34, "onset_above_band_gap_eV": 1.03, "onset_of_direct_absorption_at_10_per_μm_eV": 2.72, "direct_absorption_at_589_nm_per_μm": 0, "efficiency_of_an_ideal_solar_cell_0.5_μm_thick_by_direct_absorption_percent": 7.8}, "structure": {"origin_choice": 2, "cell": {"a": 6.265, "c": 8.181}, "sites": [["K", "2a", 0.25, 0.25, 0], ["Gd", "2b", 0.25, 0.25, 0.5], ["Se", "8m", 0.1147, 0.8853, 0.2876]], "relaxed_in": "r²SCAN+rVV10", "starting_structure": "a calculated one, made by putting other elements into a structure from the Materials Project or the Crystallography Open Database and relaxing it with the learned potential PET-OMat"}, "ground_state": {"method": "r²SCAN+rVV10", "program": "dft", "energy_above_hull_meV_per_atom": 0, "magnetic_order": "antiferromagnetic"}, "notes_on_the_results": {"notes": ["Every transition is moved up by 0.55 eV, which makes the least direct gap 2.24 eV, as in HSE06. The band gap in HSE06 is 1.31 eV, and without phonons nothing is absorbed between the two.", "The transition across r²SCAN+rVV10's least direct gap, at Γ, is weak: its Kane energy 2|p|²/m is 0.10 eV, as a mean over polarisations (0.15 across c and 0.00 along c). That is summed over the 2 transitions within about 0.03 eV of the lowest. The first transition at that point whose mean Kane energy is 1 eV or more lies 2.28 eV higher.", "Some polarisation reaches 1 per μm at 2.30 eV, and at 2.62 eV all of them do, a spread of 0.32 eV. By axis, it is first reached at 2.30 eV across c and 2.62 eV along c.", "Up to 9 eV, the mean ε₂, smoothed by 0.1 eV, has peaks of 4.7 at 3.3 eV, 11 at 4.3 eV and 7.2 at 6.7 eV.", "The mean index rises by 0.3723 from 656 to 486 nm, for an Abbe number of 5.2, which doesn't count, since the crystal absorbs at or near those wavelengths.", "Sunlight (AM1.5G) offers 35.6 mA/cm² above the band gap of 1.31 eV, of which a film 500 nm thick on a mirror, with no reflection at its front, absorbs 8.7 by direct transitions. With only the radiative loss of a perfect absorber with that gap, a film's efficiency would be 7.8%. With so indirect a gap a real film also absorbs with a phonon's help, as silicon does, and could be far more efficient.", "In a magnet one shift for all transitions is crude, and those within an ion's own shell, which colour many such crystals, are missing. Local fields, which are strong in a molecule or a molecular ion, would lower the index most along its bonds, and can halve the birefringence. r²SCAN+rVV10 misplaces the f levels of Gd, so the transitions from or to them are unreliable.", "The remaining notes are on the crystal's structure and ground state.", "At its size, the gap in r²SCAN+rVV10 is typically 20 to 40% too narrow, by our tests, and can be under half the real one."]}, "run_times": {"this_property": ["HSE06 single point with band energies (12 atoms, 32 k-points, bands at 2 k-points, spin-polarised): 2.8 min on 16 vCPUs (Intel Xeon).", "PBEsol+U single point (12 atoms, 8 k-points, spin-polarised): 16 s on 4 vCPUs (Intel Xeon).", "HSE06 single point (12 atoms, 32 k-points, spin-polarised): 63 s on 16 vCPUs (Intel Xeon).", "r²SCAN+rVV10 single point with independent-particle optics (12 atoms, 108 k-points, 173 bands, k·p interpolation between the k-points, spin-polarised): 6.2 min on 4 vCPUs (Intel Xeon).", "r²SCAN+rVV10 single point with independent-particle optics (12 atoms, 108 k-points, 1 k-point for the optics, 46 empty bands, spin-polarised): 4.7 min on 4 vCPUs (Intel Xeon).", "Together these used 1.8 vCPU-hours."]}}